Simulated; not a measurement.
{"formula": "K3(O2)2Cl", "space_group": "Immm", "property": "magnetic ground state among collinear orders", "method": {"name": "r²SCAN", "program": "dft", "known_error": "On insulators without a U in our tests, it told rightly whether a magnet has a net moment or is an antiferromagnet in 124 of 135, missed measured ordered moments by 0.4 μB on average, and gave an order to 9 of 22 that really have none. Its competing phases and elements may have used any of our builds. Put on one zero, their energies agreed within 0.13 meV per atom in nine of ten, but about one magnetic run in fifty ended in another state."}, "notes": ["The moments are spins alone, and a site's is that within a sphere whose radius is about 0.4 of its atom's shortest bond.", "A label such as O1 counts that element's sites, in the structure's order.", "Where the moments lie on non-metals, the gap in r²SCAN can be far narrower than a hybrid functional's."], "caution": "Some of these results are doubtful; see the notes after them.", "structure": {"cell": {"a": 4.021, "b": 4.256, "c": 19.724}, "sites": [["K", "2a", 0, 0, 0], ["K", "4i", 0, 0, 0.3356], ["Cl", "2c", 0.5, 0.5, 0], ["O", "4i", 0, 0, 0.1344], ["O", "4i", 0, 0, 0.202]], "relaxed_in": "r²SCAN", "starting_structure": "a calculated one from the Alexandria database"}, "values": {"magnetic_order": "ferromagnetic", "kind_of_order_is_decided_in_this_method": false, "net_moment_μB_per_formula_unit": 2.0, "magnetisation_T": 0.14, "site_moments_μB": {"O1": 0.31, "O2": 0.33}, "list_of_orders": [{"order": "spins opposed in none of the O2–O2 pairs at 3.49 Å, none of the O1–O1 pairs at 4.26 Å and all at 5.30 Å", "energy_meV_per_magnetic_atom": 0.0}, {"order": "parallel spins", "energy_meV_per_magnetic_atom": 0}, {"order": "spins opposed in half of the O2–O2 pairs at 3.49 Å, all of the O1–O1 pairs at 4.26 Å and all at 5.30 Å", "energy_meV_per_magnetic_atom": 2.2}]}, "ground_state": {"method": "r²SCAN", "program": "dft", "energy_above_hull_meV_per_atom": 39}, "notes_on_the_results": {"notes": ["By their coarse meshes of k-points, the list's energies can be several meV off.", "The crystal's relaxation began in space group C2/m with 8 atoms in the primitive cell, and ended within 0.03 Å of the higher symmetry of space group Immm.", "The magnetic order is undecided, since the lowest states are too close to rank with confidence. One of them has opposed spins and no net moment, and the values are for another.", "This is the lowest state found from 12 collinear starts. The list's distances and energies, per O, are from rougher runs with fewer k-points, on the structure relaxed from parallel spins. With the two compared states relaxed and with the full k-points, the best other state lies within 0.1 meV per O of it. In the rougher runs, an opposed order at +2.2 meV per O has a gap in r²SCAN that is 0.26 eV wider than parallel spins'. The list leaves out further states, from +2.2 up."]}}